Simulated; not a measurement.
{"formula": "Tl3Np3GeS8", "space_group": "R-3m", "property": "magnetic ground state among collinear orders", "method": {"name": "r²SCAN+rVV10", "program": "dft", "known_error": "On compounds of Ce, Yb and the actinides in our tests, it told rightly whether a magnet has a net moment or is an antiferromagnet in 29 of 41, and gave moments to 30 of 43 that have no magnetic order."}, "notes": ["The moments are spins alone, and a site's is that within a sphere whose radius is about 0.4 of its atom's shortest bond.", "A label such as S1 counts that element's sites, in the structure's order.", "A partly filled 5f shell has several states in r²SCAN, and a calculation can end in one that is up to 0.1 eV per atom above the lowest, with another gap and another ranking of the magnetic orders.", "The moments on neptunium are the spins alone, without the orbital moment, which opposes the spin and is usually as large or larger. The real moments on neptunium, and their order, may be quite different, or they may vanish.", "r²SCAN puts the filled 5f levels of neptunium too high and the empty ones too low, so the real gap may be much wider than r²SCAN's. The ground state leaves out spin–orbit coupling, which may narrow or close its gap."], "caution": "Some of these results are doubtful; see the notes after them.", "structure": {"cell": {"a": 8.051, "c": 22.003}, "sites": [["Tl", "9d", 0.5, 0, 0.5], ["Np", "9e", 0.5, 0, 0], ["Ge", "3a", 0, 0, 0], ["S", "6c", 0, 0, 0.2658], ["S", "18h", 0.167, 0.833, 0.6028]], "relaxed_in": "r²SCAN+rVV10", "starting_structure": "a calculated one from the Alexandria database"}, "values": {"magnetic_order": "ferromagnetic", "kind_of_order_is_decided_in_this_method": false, "net_moment_μB_per_formula_unit": 10.0, "magnetisation_T": 0.28, "site_moments_μB": {"Np": [3.47, 3.05], "S1": -0.05, "S2": -0.07}, "list_of_orders_from_another_structure_or_filling": [{"order": "parallel spins", "energy_meV_per_magnetic_atom": 0}, {"order": "spins opposed in none of the Np–Np pairs at 4.01 Å and all at 7.72 Å", "energy_meV_per_magnetic_atom": 0.4}, {"order": "spins opposed in 2/3 of the Np–Np pairs at 4.01 Å and 1/3 at 7.72 Å", "energy_meV_per_magnetic_atom": 4.2}, {"order": "spins opposed in 2/3 of the Np–Np pairs at 4.01 Å and 2/3 at 7.72 Å", "energy_meV_per_magnetic_atom": 41}]}, "ground_state": {"method": "r²SCAN+rVV10", "program": "dft", "energy_above_hull_meV_per_atom": 97}, "notes_on_the_results": {"notes": ["By their coarse meshes of k-points, the list's energies can be several meV off.", "The runs in the list of orders had another structure, spin state or filling of the orbitals than the ground state, so their energies don't measure the coupling of its spins.", "The magnetic order is undecided, since an order that lay near or below parallel spins in rougher runs has no final run on this structure. The values are for the lowest that has one.", "This is the lowest state found from four collinear starts. The list's distances and energies, per Np, are from rougher runs with fewer k-points, on the structure to which parallel spins first relaxed. With the two compared states relaxed and with the full k-points, the best other state (spins opposed in 2/3 of the pairs at 4.01 Å and 2/3 at 7.72 Å) lies 21 meV per Np higher.", "Parallel spins gain 57 meV per Np by a distortion that changes the crystal's symmetry, to which an opposed order led. Much of that gain may come from another filling of the f orbitals, and not from the atoms' moves.", "A distortion to a lower symmetry strains the crystal by up to 0.4% and shifts atoms by up to 0.05 Å, which is averaged out in the structure that is given. Before that averaging, 1/3 of Np has 6 S (4 at 2.76 and 2 at 2.78 Å) and 2/3 has 6 S at 2.67 to 2.75 Å.", "Another order, which lay 0.4 meV per Np above parallel spins in the rougher runs, has no final run on this state's structure. So their lead may be smaller.", "Its bands and formation energy have no values with spin–orbit coupling, since the further runs for that didn't find the crystal's gap again, even without the coupling.", "The sizes of their spin moments in μB with the coupling, and in brackets without it, are: Np 2.88 to 3.30 (3.21), net 9.60 (10.00) per formula unit."]}}